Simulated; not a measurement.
{"material": "amorphous Si₆₀H₂₇C₁₃ at 1.908 g/cm³", "nominal_atomic_percent": {"C": 13.0, "H": 27.0, "Si": 60.0}, "how_its_cells_were_made": "Learned potentials (NEPs) cooled 6 melts of about 123 atoms (starting temperature 2700 to 3200 K) at 5.9 to 110 K/ps, at the stated density. Of several coolings of each, the amorphous one of lowest energy was annealed by the learned potential PET-MAD. The amorphous ones were 6 from NEP89. VASP, in r²SCAN+rVV10 without spin, then relaxed each glass's atoms at 0 K. Springs hindered gas molecules from forming while it was hot. The density is an input. So fast a quench leaves far more dangling bonds than a real film has, and the composition may really crystallise or unmix.", "caution": "Some of these results are doubtful; see the notes after them.", "remarks": ["Some of these results are doubtful; see the notes after them."], "cell": "Number 6 of 6. One cell's values scatter about the glass's.", "atoms_in_the_cell": {"C": 16, "H": 34, "Si": 75}, "structure": {"method": "A learned potential's quench, last relaxed in r²SCAN+rVV10 by our DFT code.", "cubic_cell_side_angstrom": 12.662, "positions_angstrom": {"C": [[6.13, 9.09, 7.47], [2.86, 8.08, 8.15], [8.0, 11.95, 10.25], [3.6, 3.96, 5.42], [8.28, 11.11, 5.49], [8.8, 1.47, 12.51], [2.87, 3.64, 4.35], [7.39, 8.48, 4.08], [12.47, 8.14, 8.77], [5.18, 4.22, 9.17], [4.61, 3.59, 8.2], [5.44, 11.01, 4.49], [3.37, 0.36, 3.31], [6.55, 5.91, 1.63], [7.19, 11.17, 11.22], [6.41, 10.59, 7.73]], "H": [[4.74, 9.46, 10.27], [5.25, 8.94, 6.84], [5.83, 5.56, 11.47], [7.07, 7.74, 4.82], [5.61, 11.01, 8.35], [7.89, 1.03, 0.29], [6.71, 5.85, 2.71], [3.96, 7.75, 1.51], [5.12, 3.43, 0.82], [9.31, 11.59, 2.89], [1.82, 3.37, 4.43], [7.76, 7.9, 3.22], [4.65, 4.24, 5.27], [3.71, 7.46, 8.45], [1.17, 4.46, 2.27], [5.36, 7.19, 10.3], [7.5, 0.23, 9.95], [3.29, 3.66, 3.35], [7.0, 5.53, 6.19], [2.05, 10.67, 7.03], [8.47, 2.34, 11.92], [9.06, 8.54, 6.12], [3.86, 6.78, 3.62], [6.76, 6.92, 1.28], [3.23, 9.07, 7.9], [6.98, 8.61, 6.97], [5.97, 8.53, 8.4], [2.65, 5.39, 7.62], [10.79, 8.44, 6.87], [5.53, 5.63, 1.39], [2.42, 7.63, 7.25], [6.14, 1.57, 9.21], [7.24, 5.22, 1.13], [2.77, 1.11, 3.84]], "Si": [[1.27, 10.74, 1.94], [11.92, 10.76, 10.85], [11.48, 11.09, 6.19], [10.51, 11.06, 0.11], [9.36, 11.77, 6.93], [12.27, 1.32, 8.02], [3.59, 11.53, 4.49], [4.59, 3.02, 12.15], [5.88, 9.44, 3.47], [4.89, 1.2, 2.47], [8.64, 1.39, 6.9], [3.88, 8.2, 3.14], [1.58, 8.22, 9.52], [8.14, 10.85, 8.64], [5.17, 1.76, 8.09], [6.16, 4.34, 10.68], [1.21, 3.29, 10.3], [12.17, 9.0, 7.04], [0.85, 3.85, 0.94], [2.52, 4.3, 11.9], [11.16, 8.76, 10.01], [11.53, 0.3, 10.1], [11.07, 9.87, 4.17], [2.43, 12.03, 6.52], [11.67, 4.05, 5.45], [6.43, 1.13, 6.21], [3.04, 4.02, 7.2], [3.19, 0.55, 8.43], [8.82, 9.4, 4.93], [1.63, 9.39, 0.14], [0.47, 7.32, 0.2], [8.9, 8.73, 9.38], [0.23, 6.04, 5.96], [9.65, 1.5, 4.81], [8.61, 12.24, 4.03], [8.51, 4.74, 9.89], [1.75, 2.37, 8.26], [1.57, 10.34, 10.72], [2.54, 0.05, 1.62], [6.46, 1.96, 3.99], [10.53, 5.77, 2.4], [8.58, 2.9, 3.31], [11.03, 7.25, 11.83], [5.44, 8.44, 11.12], [0.82, 1.51, 0.96], [4.15, 0.57, 12.51], [2.22, 6.62, 11.46], [10.18, 7.81, 1.31], [9.5, 0.08, 11.38], [11.64, 11.26, 2.25], [8.91, 3.47, 7.92], [11.96, 1.8, 4.53], [9.83, 2.18, 1.33], [2.61, 12.52, 10.66], [8.47, 5.31, 6.44], [12.29, 7.35, 2.45], [2.13, 9.6, 3.82], [11.21, 3.37, 7.71], [10.48, 5.01, 11.25], [12.07, 4.59, 9.55], [7.62, 9.29, 11.35], [11.85, 6.44, 8.12], [6.72, 10.49, 1.54], [9.27, 6.54, 8.37], [9.64, 4.78, 4.39], [0.19, 8.25, 4.71], [0.69, 1.2, 11.28], [6.5, 11.43, 6.02], [0.24, 0.23, 6.06], [8.75, 9.55, 0.72], [5.88, 11.59, 12.35], [11.07, 4.13, 0.73], [11.65, 0.97, 2.31], [3.61, 8.18, 12.58], [6.37, 12.16, 3.21]]}}, "density": {"method": "It's an input.", "g_per_cm3": 1.91}, "pressure": {"method": "The static pressure at that density, in r²SCAN+rVV10 by our DFT code.", "known_error": "It was within 1.5 GPa of VASP's in 19 films. It depends on the quench, and isn't a prediction of a deposited film's stress.", "gpa": -1.7}, "thermal_conductivity": {"method": "Calculated by the harmonic theory of Allen and Feldman, in r²SCAN+rVV10 without spin, by our plane-wave PAW DFT code. That relaxed the cell's atoms again at its volume, to 0.003 eV/Å, and found its force constants by perturbation theory, at 500 eV and the k-point (¼, ¼, ¼). They were interpolated to 4×4×4 wavevectors. The long-ranged forces of the Born charges are left out in this cell, where the filled and empty levels at that k-point, which may be a defect's, lie within 0.5 eV, and the levels there are smeared by 0.05 eV. A mode's diffusivity sums its couplings to the others by the heat flux, and we gave that sum's delta function a Gaussian's standard deviation of 1.1 meV, which is four spacings of the lower half of the modes. The modes have Bose–Einstein statistics, and the structure is frozen at every temperature. Anharmonicity, the long free paths of sound waves, any electrons' heat and a film's interfaces are left out.", "known_error": "It failed its check, and can read far too low. For 17 films of silicon nitride, silicon and carbon at room temperature, it gave a median 0.7 of the measured value, and 0.4 to 1.0 for eight in ten. It told them apart no better than one constant does. Hydrogenated silicon came out at a third of the measured value, and a bulk diamond-like carbon at under a tenth. Three carbon films read 0.8 to 1.5 at room temperature, and 0.4 to 0.9 at 100 K.", "cautions": ["Some of these results are doubtful; see the notes after them."], "at_300_k_w_per_m_k": 0.507, "along_x_y_and_z_at_300_k_w_per_m_k": [0.474, 0.475, 0.572], "by_temperature_w_per_m_k": {"100 K": 0.316, "150 K": 0.407, "200 K": 0.458, "250 K": 0.488, "300 K": 0.507, "400 K": 0.528, "500 K": 0.539, "600 K": 0.545}, "notes_on_the_results": {"cautions": ["In this cell, halving or doubling the Gaussian changes the value at 100 K by 10%."]}}, "notes_on_the_results": {"caution": ["Some or all of this glass's cells have partly unmixed, into domains about as wide as a cell. So the values can depend on the cell's size, and needn't be a uniform glass's."], "remarks": ["The cells together hold free molecules, which a real film might lose: 7 CH4."]}, "run_times": ["r²SCAN+rVV10 relaxation, perturbation theory and Allen–Feldman sums in our DFT code (125 atoms): 1,812 s on 16 vCPUs (AMD EPYC)."]}